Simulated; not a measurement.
{"film": "NiAl", "face": "NiAl(100)", "precursor": "Ni(iPr-amd)2", "co_reactants": ["Al(CH3)2Cl", "H2"], "abbreviations": {"HiPr-amd": "N,N'-diisopropylacetamidine, C8H18N2", "iPr-amd": "N,N'-diisopropylacetamidinate, C8H17N2"}, "about": "A calculated cycle of thermal atomic layer deposition (ALD), in growth on one face of the film itself, so it says nothing of nucleation on another material. Its values are calculated, and use a measurement only where they say so. The precursor and the process may never have been tried, and volatility wasn't calculated. * marks an adsorbed species, (g) a gas and (s) a solid. Formulas show which atoms are joined, and no multiple bonds.", "caveat": "In rev-vdW-DF2's tests of this slab with Cl, CO and an adatom, a finer k-mesh than the energies' moved an energy of adsorption by up to 0.02 eV (1.4%), a wider cell (where the site was the same) by 0.007 eV (0.4%), and more held layers by 0.03 eV (1.9%), where the percentages are of those energies' mean size.", "series": ["Thermal ALD on NiAl(100) with Al(CH3)2Cl and then H2, in which the metal's precursor changes", "Thermal ALD on NiAl(100) from Ni(iPr-amd)2, in which the co-reactant changes", "Thermal ALD from Ni(iPr-amd)2 and Al(CH3)2Cl and then H2, in which the film or its face changes"], "conditions": "Ni(iPr-amd)2 at 10 Pa for 2 s, then Al(CH3)2Cl at 100 Pa for 10 s, then H2 at 100 Pa for 10 s, each followed by 5 s in vacuum. Single Al(CH3)2Cl units are in equilibrium with larger molecules, which are taken to land as such units with no barrier.", "method": {"slab": "The slab was cut from the crystal at rev-vdW-DF2's lattice (a = 2.881 Å), and is 8.6 Å thick, with its lowest 57% of atoms held and Al outermost. In rev-vdW-DF2 its surface energy is 26% above that of the lowest face that was tried, (110), at chemical potentials midway between those of the film's equilibria with its two neighbouring solids.", "dft": "Plane-wave PAW DFT in our DFT code. Each adsorbed fragment and each step was calculated alone on a slab about 11 to 14 Å wide. Learned potentials proposed poses and paths, and rev-vdW-DF2 gave the structures and the adsorbates' harmonic vibrations. r²SCAN+rVV10, optB88-vdW and RPBE are single points on those. optB88-vdW is close kin to rev-vdW-DF2, so their agreement shows little. RPBE has no dispersion, and can leave a molecule unbound on those structures, which acts as a false barrier to its landing, so its kinetics means little for bulky precursors.", "network": "The steps were listed by rule: the loss of each ligand, the scissions of small fragments, chosen transfers of H and of ligands, and the ways to volatile products. A step outside that list may be faster. A metal complex or silane that any of our cycles doses is taken only in the pose in which it lands, even where a step makes it on the face. Some have a form that is lower by 0.2 to about 2 eV, so such a step can be far too slow. A larger ligand breaks down only by the one or two routes that a rough search with the learned potential PET-MAD found easiest, and takes H in one order. That choice matters: for one Ru precursor, adding other cycles' carbon fragments cut the growth 7 to 600 times, and the precursor's own deposition thousands of times. The co-reactant by itself runs on all this cycle's steps, which depend on the precursor's ligands, so its own deposit, and whether growth counts as self-limited, can differ greatly between cycles on one face.", "rates": "Harmonic transition-state theory, on the adsorbates' own modes less a saddle's lowest, with those under 50 cm⁻¹ raised to that, and ideal gases with their full entropy. There's no tunnelling, and equivalent paths count once. Diffusion and a molecule's landing in its adsorbed state are assumed to have no barrier. An atom joins or leaves a solid, with no barrier, as a bare adatom. On a flat face a lone one usually lies well above the solid, so the last ligand may leave more easily at a real step or island. A metal atom can also do so with one of the face's O, as at a kink, and in a further run with one halogen. Either can give etching, which may or may not be real. Where DFT's layers of a compound film's own elements, or of Al or Zn, gather into islands, atoms also pass straight between those and the solids, which can speed etching as well as growth, though a step's values are a lone adatom's. Other atoms first have to leave theirs.", "simulation": "Our own mean-field rate equations, with 15 sites a nm² and nothing fitted to measurements, ran from the clean face for up to 100 cycles. Residues can go on building up for thousands, so even a growth that isn't marked as still changing may later fall, or stop. By-products never return, one with a metal, Si or B but no C or H leaves no faster than its vapour pressure in that functional allows (where it isn't also a reactant, and the calculated solids and 100 Pa of O2 can make it up; RPBE's is often many powers of ten above the others', and can give false etching), and the face keeps its structure. In a cycle, residues stay on top and block the face, and a solid that their chemical potentials favour is only noted. The precursor was also run by itself, on the steps that all its cycles on this face share, and once more with its metal's carbides, nitrides, oxides and phosphides free to grow and one atomic layer of the film within reach. Any carbon of its own can also become graphite, with no barrier, in a third such run, and in no other. In those three its own O, and its N except on a nitride, are crowded as its other fragments are. No other solid has a surface of its own, so the model can miss the growth of an oxide that ends a real window. The cycles ended sooner only where they repeated exactly, or were very slow to integrate. Any others are marked as still changing if their deposit varied by over 5% plus 0.005 atoms a nm² in the last 30, unless they swing. A swing's mean can depend on the time steps. The metal and each calculated compound of the film's two elements can grow, with no barrier to nucleation or to mixing, though a bare metal atom reaches a compound only through its pure solid, and one atomic layer of the earlier film can react in each cycle, or in the whole of a reactant's run by itself. Many windows rest on that depth. Bare foreign adatoms that are under 1e-20 a site name no solid, unless the face also holds islands of them, or bare carbon chains.", "crowding": "A fragment's binding weakens as in DFT's layers of it, or of one with the same two or more atoms other than H, and steeply beyond the densest, which a small cell can make too sharp for a large ligand. Any other, and NH3, is raised by the layer's spreading pressure times its van der Waals footprint, and if it's volatile by at most its binding. Any attraction in DFT's layers is left out, unless single atoms gather into islands. A gas with a calculated vapour pressure counts as volatile above 1e-4 Pa, a sharp switch that can itself start or stop the growth. Only this cycle's own layers lend their curves, so another cycle on this face may crowd the same fragment differently. A molecule that may lie on top of the layer takes almost no room, so one that evaporates slowly can pile up past a layer. A metal complex's saddle is raised as its reactants are, and any other by the mean of its two sides. There are no hydrogen bonds between unlike species, so NH3 and H2O are hindered too much. In 5678 of our rev-vdW-DF2 calculations of a fragment or a saddle in a layer of another, made after this rule was chosen, the mean rise was 0.52 eV, and 0.80 eV by this rule, whose mean error was 0.50 eV (77% of the rises' mean size). 40% of those layers were of O, CO, Cl or F, and 75% on pure metals. A full layer can jam, since a step's products need their whole size in it, which can give a false lack of growth. Growth can be very sensitive to those sizes: making one residue 7% smaller cut one cycle's a hundredfold, and giving fragments that differ only in H their own sizes, in place of one, moved some onsets by over 200 K, in several functionals alike. The model also assumes that H crowds only H, that bare metal atoms crowd only each other, that a co-reactant's own O, N, halogen, Si, B, Al or Zn species crowd only each other (but for O beside a halide or oxide precursor), and that all the rest crowd each other. In DFT's layers those groups do crowd each other. The assumption stands in for a real layer's defects and for reactions on top of it, so the groups' amounts can add up to more than a real face holds. One further run has a single group. Where a layer was calculated in two cells, and its lone fragment binds more strongly in the wider one than in the narrower, that gain is left out, as is any smaller repulsion."}, "checks_against_measurements": ["This model missed our pass mark against published processes (70% of each outcome right, and temperatures within 50 K, better than guessing their median and 75% in order). So did an earlier version, whose cases guided its changes. It ran at its own doses, on flat faces, and is fitted to no case, but wasn't built blind to any. Growth counted, self-limited or not, at any temperature that the paper tried, unless one foreign solid stayed favoured. The figures are rev-vdW-DF2's. Its new cases are too few for a pass. Of 6 processes that grew the metal, it grew it in 3, but all of those are just old cases with one more dose. In 6 that grew an oxide or a nitride, it grew no metal, but nothing else either. For 7 precursors, its temperatures of decomposition were a mean 219 K from the published ones (42% of the absolute temperature; +162 K with its sign), or 120 K (23%; +40 K) if their carbon can become graphite, against 85 K for guessing their median. Many of the published ones are only upper bounds, and one is disputed. On the old cases, which are no test of the changes, it grew the metal in 19 of the 24 that did (RPBE in 4, and rev-vdW-DF2 in 2 if every adsorbate crowds every other), and wrongly in 3 of the 11 that didn't. It was off by 78 K (16%; +58 K) in 18 lowest reported temperatures of growth, against 47 K for guessing, and by 267 K (50%; +255 K) in 8 of decomposition, or 126 K (24%; +37 K) with graphite, against 86 K. Temperatures outside 50 to 650 °C count as those ends, and without graphite 9 of the 15 precursors didn't decompose below 650 °C. Most of the processes that grew the metal burn the ligands of Ru, Rh or Ir, and none confirms the model's growth from a chloride, or of a silicide or an aluminide.", "The model also missed our pass mark on published processes for Co, Cu, Ni, Pt, W and four nitrides, with no silicide or aluminide among them. They were listed beforehand, but the model was then changed after runs on closely related cycles, and a few weren't calculated. In rev-vdW-DF2 it grew the metal in 13 of 15 that did (7 if every adsorbate crowds every other, and 4 in RPBE), though two of those were only a Cu precursor's own decomposition. The count stayed at 13 until more of nitrogen's steps were added, which made it 14, but that came after these results had been seen, so the gain is no test. It grew the metal in just 2 of 12 more that had been set aside as poorer tests. It grew a conducting nitride in 2 of 10 that did, and only from 450 °C. Of 28 that gave an oxide, another nitride or nothing, it wrongly grew the conductor in 11 (4 with that crowding), and nothing in 14. With O₂ or O₃ as the only co-reactant, all 12 processes of Co, Cu, Ni and W really gave oxides, but it gave the metal in 7. It was off by a mean 122 K (23% of the absolute temperature; +89 K with its sign) in 11 lowest reported temperatures of growth, most of all on the nitrides, against 79 K for guessing their median. In 11 temperatures of decomposition, many only bounds and none on Cu or Ni, it was off by 264 K (51%; +264 K), or 135 K (26%; +84 K) with graphite, against 66 K. Those figures count as 650 °C the 2 that didn't grow below that, and the 7 that didn't decompose (1 with graphite).", "Against the tabulated enthalpies of 26 whole reactions of 12 precursors (halides, carbonyls and RuO₄), for each molecule of precursor, the mean absolute error was 1.57 eV (47% of the mean size) in rev-vdW-DF2, 1.59 (47%) in r²SCAN+rVV10, 1.94 (57%) in optB88-vdW and 1.76 (52%) in RPBE. Every one was too far uphill in every method, so the methods' spread doesn't show this error. VASP repeated three of them in all but RPBE, and was a further 0.05 to 0.36 eV uphill (2% to 13% of the error). In rev-vdW-DF2, 93 differences between them of over 0.3 eV (5.1 on average) were 15% off, and 95% had the right sign. So rev-vdW-DF2 missed our pass mark (0.5 eV and 15%). For 3 that burn two precursors' ligands, the mean absolute error was 5.53 eV (8.9% of the mean size) in rev-vdW-DF2, 4.46 (7.1%) in r²SCAN+rVV10, 5.67 (9.1%) in optB88-vdW and 4.88 (7.8%) in RPBE. So rev-vdW-DF2 missed our pass mark (the same).", "Against 15 barriers of small molecules on Ru, Rh, Ir and NiAl, derived from measurements (three are those of functionals that match molecular beams, one of them RPBE), the mean absolute error was 0.41 eV (46% of the mean size) in rev-vdW-DF2, 0.50 (55%) in r²SCAN+rVV10, 0.35 (39%) in optB88-vdW and 0.16 (18%) in RPBE. On average rev-vdW-DF2 put the 7 from the gas 0.56 eV (77%) too low, the 5 splittings on the surface 0.29 eV (31%) too low and the 3 recombinations 0.28 eV (22%) too high. In rev-vdW-DF2, 29 differences between them of over 0.2 eV (0.87 on average) were 58% off, and 86% had the right sign. So rev-vdW-DF2 missed our pass mark (0.2 eV and 25%, with differences under 50% off and 85% right in sign). RPBE met it. Trends between faces are barely tested. No measured case had a halogen, a precursor or a large ligand, or was on Mo or a silicide.", "Against 9 binding energies of H, O and small molecules on Ru, Rh and Ir, derived from measurements, the mean absolute error was 0.33 eV (29% of the mean size) in rev-vdW-DF2, 0.49 (43%) in r²SCAN+rVV10, 0.33 (29%) in optB88-vdW and 0.29 (25%) in RPBE. In rev-vdW-DF2, all of them were too strong. RPBE's error is mostly that of NH₃ and two alkanes, which it binds too weakly or not at all. In rev-vdW-DF2, 7 differences between them of over 0.2 eV (0.61 on average) were 25% off, and 100% had the right sign. So rev-vdW-DF2 missed our pass mark (0.2 eV and 25%, with differences under 50% off and 85% right in sign). Trends between faces are barely tested. No measured case had a halogen, a precursor or a large ligand, or was on Mo or a compound."], "this_network": {"fragments": 106, "steps": {"with a saddle": 144, "with no saddle on their lowest proposed path": 2, "with an estimated top": 5, "dropped, since a fragment of theirs falls apart by itself": 2, "left out for want of a value": 1}, "layers": 17, "left_out": ["AlCl* + H* → Al* + HCl*"]}, "how_steps_are_given": "Each functional's list is the reaction energy and the barrier (electronic, in eV), and log10 of the rate constant per second at 200, 300 and 400 °C. All are for the bare face, and count from reactants that lie apart, so crowding changes them. A rate is the constant times each reactant's coverage, and a landing's is for one site at its dose's pressure. The bonds and the prefactor are rev-vdW-DF2's, and the prefactor goes with the electronic barrier at 300 °C. The lists of fastest steps rank only scissions, chosen transfers and desorption, and not additions or most other reverse steps, which may be faster.", "cycle": {"simulation": "rev-vdW-DF2's at 400 °C", "outcome": "the cycles deposit an excess of the co-reactant's metal, with solid AlN favoured; the co-reactant by itself, from the clean face, goes on depositing its own metal", "route": "A closed route for one unit of film, which doesn't run at any useful rate. It's pieced together from the commonest steps in any of that simulation's cycles, with a preference for taking up a co-reactant and for ordinary by-products.", "net": {"reaction": "Ni(iPr-amd)2(g) + 2 Al(CH3)2Cl(g) + 1/2 H2(g) → NiAl(s) + Al(CH3)Cl2(g) + 2 CH3CH(CH3)NC(CH3)NC(CH3)CH3(g) + 3 CH4(g)", "electronic energy, and free energy at 200, 300 and 400 °C with each gas at 1 bar, in eV": {"rev-vdW-DF2": [-2.35, -4.08, -4.42, -4.75], "r²SCAN+rVV10": [-2.28, -4.01, -4.35, -4.69], "optB88-vdW": [-2.07, -3.8, -4.14, -4.47], "RPBE": [-3.11, -4.84, -5.18, -5.51]}, "agreement": "The functionals agree on the sign at 300 °C, where they differ by up to 1.04 eV, or 23% of its mean size.", "by_other_methods": {"about": "Enthalpy at 298 K, partly from measurement. The gases and the solid's free atoms are in each method, in Gaussians, with rev-vdW-DF2's vibrations. The atoms condense by their elements' measured enthalpies of sublimation (CRC Handbook, 2000), and a compound forms from its elements in rev-vdW-DF2. It has no spin–orbit coupling, whose lowering of a heavy atom would put deposition further downhill. No rate or simulation uses it. Against the tabulated enthalpies of 12 reductions of gaseous halides and oxides by H₂, the mean absolute error was 0.46 eV (20% of the mean size) in ωB97M-V, 0.55 (23%) in ωB97M(2) and 0.35 (15%) in CCSD(T). So ωB97M-V missed our pass mark (0.5 eV and 15%). On the 26 reactions by which the slabs' methods were checked, the mean absolute error was 0.72 eV (21% of the mean size) in ωB97M-V, 0.85 (25%) in ωB97M(2) and 0.32 (9.4%) in CCSD(T). On the 3 that burn ligands, the mean absolute error was 1.68 eV (2.7% of the mean size) in ωB97M-V, 1.68 (2.7%) in ωB97M(2) and 0.32 (2.1%) in CCSD(T) (on the 1 that gave a value). No scored case had Rh or Ir. The double hybrid ωB97M(2) can break down on Ni and Co complexes: it gives 4.0 eV for Ni(CO)4 → Ni + 4 CO, over twice CCSD(T)'s 1.9. No scored case had Co.", "enthalpy_at_25_°C_eV": {"ωB97M-V": -2.2, "ωB97M(2)": -1.96}}}, "doses": [{"dose": "Ni(iPr-amd)2", "sum": "Ni(iPr-amd)2(g) + Al* → NiAl(s) + 2 CH3CH(CH3)NC(CH3)NC(CH3)CH3(g) + H2(g)", "steps": [{"step": "Ni(iPr-amd)2(g) → Ni(iPr-amd)2*", "rev-vdW-DF2": [-1.11, 0.0, 3.6, 3.6, 3.6], "r²SCAN+rVV10": [-1.09, 0.0, 3.6, 3.6, 3.6], "optB88-vdW": [-1.41, 0.0, 3.6, 3.6, 3.6], "RPBE": [0.8, 0.8, -11.6, -10.0, -8.9]}, {"step": "Ni(iPr-amd)2* → Ni(CH3CH(CH3)NC(CH3)NC(CH3)CH3)(iPr-amd)* + H*", "rev-vdW-DF2": [-4.72, 0.0, 13.0, 13.1, 13.1], "r²SCAN+rVV10": [-4.91, 0.0, 13.0, 13.1, 13.1], "optB88-vdW": [-4.68, 0.0, 13.0, 13.1, 13.1], "RPBE": [-2.97, 0.0, 13.0, 13.1, 12.6], "bonds_at_the_saddle": "C–H 1.41 Å", "log10_prefactor": 13.1}, {"step": "Ni(CH3CH(CH3)NC(CH3)NC(CH3)CH3)(iPr-amd)* → Ni(iPr-amd)* + CH3CH(CH3)NC(CH3)NC(CH3)CH3*", "note": "Its top isn't a converged saddle, but is held where a learned potential's was.", "rev-vdW-DF2": [-1.29, 0.62, 6.0, 7.2, 8.0], "r²SCAN+rVV10": [-1.38, 0.71, 5.1, 6.4, 7.4], "optB88-vdW": [-1.28, 0.62, 6.0, 7.2, 8.1], "RPBE": [-1.68, 0.54, 6.9, 8.0, 8.7], "log10_prefactor": 12.7}, {"step": "Ni(iPr-amd)* → Ni(CH3CH(CH3)NC(CH3)NC(CH3)CH3)* + H*", "rev-vdW-DF2": [-0.19, 0.65, 7.3, 8.3, 9.0], "r²SCAN+rVV10": [-0.15, 0.6, 7.9, 8.8, 9.4], "optB88-vdW": [-0.22, 0.74, 6.3, 7.5, 8.4], "RPBE": [-0.58, 0.7, 6.8, 7.9, 8.7], "bonds_at_the_saddle": "C–H 1.57 Å", "log10_prefactor": 14.0}, {"step": "Ni(CH3CH(CH3)NC(CH3)NC(CH3)CH3)* → Ni* + CH3CH(CH3)NC(CH3)NC(CH3)CH3*", "rev-vdW-DF2": [-0.26, 1.05, 1.2, 3.2, 4.5], "r²SCAN+rVV10": [-0.11, 1.27, -1.1, 1.2, 2.9], "optB88-vdW": [-0.32, 0.98, 2.0, 3.8, 5.1], "RPBE": [-0.24, 1.19, -0.2, 2.0, 3.5], "bonds_at_the_saddle": "Ni–N 3.52 Å", "log10_prefactor": 12.4}, {"step": "CH3CH(CH3)NC(CH3)NC(CH3)CH3* → CH3CH(CH3)NC(CH3)NC(CH3)CH3(g)", "times": "2", "rev-vdW-DF2": [3.55, 3.55, -16.9, -10.5, -5.9], "r²SCAN+rVV10": [3.79, 3.79, -19.4, -12.5, -7.7], "optB88-vdW": [3.7, 3.7, -18.5, -11.8, -7.1], "RPBE": [1.77, 1.77, 2.0, 5.2, 7.4], "log10_prefactor": 20.8}, {"step": "2 H* → H2*", "rev-vdW-DF2": [1.0, 1.2, 0.7, 2.9, 4.5], "r²SCAN+rVV10": [1.13, 1.35, -0.9, 1.6, 3.4], "optB88-vdW": [1.07, 1.28, -0.2, 2.2, 3.9], "RPBE": [0.84, 1.16, 1.1, 3.3, 4.8], "bonds_at_the_saddle": "H–H 0.83 Å", "log10_prefactor": 13.5}, {"step": "H2* → H2(g)", "rev-vdW-DF2": [0.04, 0.04, 11.3, 11.2, 11.1], "r²SCAN+rVV10": [0.03, 0.03, 11.4, 11.3, 11.2], "optB88-vdW": [0.05, 0.05, 11.2, 11.1, 11.0], "RPBE": [0.0, 0.0, 11.7, 11.5, 11.4], "log10_prefactor": 11.5}, {"step": "Ni* → Ni(s)", "reaction_energy_eV": {"rev-vdW-DF2": 0.21, "r²SCAN+rVV10": -0.05, "optB88-vdW": 0.28, "RPBE": 0.38}}, {"step": "Ni(s) + Al* → NiAl(s)", "reaction_energy_eV": {"rev-vdW-DF2": -0.79, "r²SCAN+rVV10": -0.84, "optB88-vdW": -0.71, "RPBE": -0.78}}]}, {"dose": "Al(CH3)2Cl", "sum": "2 Al(CH3)2Cl(g) + 2 Al* → Al(CH3)Cl2(g) + 3 Al(CH3)*", "steps": [{"step": "Al(CH3)2Cl(g) → Al(CH3)2Cl*", "times": "2", "rev-vdW-DF2": [-1.97, 0.0, 4.7, 4.9, 4.8], "r²SCAN+rVV10": [-2.16, 0.0, 4.0, 4.8, 4.8], "optB88-vdW": [-2.01, 0.0, 4.5, 4.9, 4.8], "RPBE": [-1.07, 0.0, 4.9, 4.9, 4.8]}, {"step": "Al(CH3)2Cl* → Al(CH3)Cl* + CH3*", "times": "2", "rev-vdW-DF2": [-0.46, 0.0, 12.4, 12.3, 12.3], "r²SCAN+rVV10": [-0.4, 0.02, 12.2, 12.2, 12.2], "optB88-vdW": [-0.49, 0.0, 12.4, 12.4, 12.4], "RPBE": [-0.6, 0.0, 12.4, 12.3, 12.4], "bonds_at_the_saddle": "Al–C 2.42 Å", "log10_prefactor": 12.3}, {"step": "Al(CH3)Cl* → Al(CH3)* + Cl*", "rev-vdW-DF2": [-0.55, 0.11, 11.9, 12.1, 12.3], "r²SCAN+rVV10": [-0.61, 0.16, 11.3, 11.6, 11.8], "optB88-vdW": [-0.54, 0.09, 12.1, 12.3, 12.4], "RPBE": [-0.64, 0.09, 12.2, 12.3, 12.4], "bonds_at_the_saddle": "Al–Cl 2.99 Å", "log10_prefactor": 13.1}, {"step": "Al(CH3)Cl* + Cl* → Al(CH3)Cl2*", "rev-vdW-DF2": [-0.03, 0.22, 10.4, 10.9, 11.1], "r²SCAN+rVV10": [-0.05, 0.26, 10.0, 10.5, 10.8], "optB88-vdW": [-0.05, 0.18, 10.8, 11.1, 11.4], "RPBE": [0.02, 0.24, 10.2, 10.6, 10.9], "bonds_at_the_saddle": "Al–Cl 3.27 Å", "log10_prefactor": 12.8}, {"step": "Al(CH3)Cl2* → Al(CH3)Cl2(g)", "rev-vdW-DF2": [2.57, 2.57, -9.4, -4.8, -1.6], "r²SCAN+rVV10": [2.75, 2.75, -11.3, -6.4, -3.0], "optB88-vdW": [2.64, 2.64, -10.1, -5.4, -2.1], "RPBE": [1.71, 1.71, -0.3, 2.7, 4.8], "log10_prefactor": 17.8}, {"step": "Al* + CH3* → Al(CH3)*", "times": "2", "note": "Its top isn't a converged saddle, but is held where a learned potential's was.", "rev-vdW-DF2": [0.22, 1.01, 1.5, 3.3, 4.6], "r²SCAN+rVV10": [0.27, 1.09, 0.6, 2.6, 4.0], "optB88-vdW": [0.23, 1.04, 1.2, 3.0, 4.4], "RPBE": [-0.01, 1.1, 0.5, 2.5, 3.9], "log10_prefactor": 12.2}]}, {"dose": "H2", "sum": "3 Al(CH3)* + 3/2 H2(g) → 3 Al* + 3 CH4(g)", "steps": [{"step": "H2(g) → H2*", "times": "3/2", "rev-vdW-DF2": [-0.04, 0.0, 5.8, 5.7, 5.7], "r²SCAN+rVV10": [-0.03, 0.0, 5.8, 5.7, 5.7], "optB88-vdW": [-0.05, 0.0, 5.8, 5.7, 5.7], "RPBE": [0.0, 0.0, 5.8, 5.7, 5.7]}, {"step": "Al(CH3)* → Al* + CH3*", "times": "3", "note": "Its top isn't a converged saddle, but is held where a learned potential's was.", "rev-vdW-DF2": [-0.22, 0.78, 3.4, 4.8, 5.8], "r²SCAN+rVV10": [-0.27, 0.82, 3.0, 4.5, 5.5], "optB88-vdW": [-0.23, 0.81, 3.1, 4.6, 5.6], "RPBE": [0.01, 1.11, 0.0, 2.0, 3.4], "log10_prefactor": 11.7}, {"step": "H2* → 2 H*", "times": "3/2", "rev-vdW-DF2": [-1.0, 0.2, 8.2, 8.5, 8.6], "r²SCAN+rVV10": [-1.13, 0.22, 7.9, 8.3, 8.5], "optB88-vdW": [-1.07, 0.22, 8.0, 8.3, 8.5], "RPBE": [-0.84, 0.32, 6.9, 7.4, 7.7], "bonds_at_the_saddle": "H–H 0.83 Å", "log10_prefactor": 10.2}, {"step": "CH3* + H* → CH4*", "times": "3", "rev-vdW-DF2": [0.66, 1.57, -4.2, -1.4, 0.6], "r²SCAN+rVV10": [0.74, 1.69, -5.4, -2.4, -0.2], "optB88-vdW": [0.73, 1.69, -5.5, -2.4, -0.2], "RPBE": [0.4, 1.58, -4.4, -1.5, 0.6], "bonds_at_the_saddle": "C–H 1.44 Å", "log10_prefactor": 12.4}, {"step": "CH4* → CH4(g)", "times": "3", "rev-vdW-DF2": [0.1, 0.1, 11.6, 11.6, 11.5], "r²SCAN+rVV10": [0.11, 0.11, 11.5, 11.5, 11.5], "optB88-vdW": [0.13, 0.13, 11.2, 11.3, 11.3], "RPBE": [-0.04, 0.0, 13.0, 12.8, 12.6], "log10_prefactor": 12.5}]}]}, "competing_reactions": {"fastest_steps_of_each_reactant_and_ligand": {"Ni(iPr-amd)2*": [{"step": "Ni(iPr-amd)2* → Ni(CH3CH(CH3)NC(CH3)NC(CH3)CH3)(iPr-amd)* + H*", "values": "as above"}, {"step": "Ni(iPr-amd)2* + H* → Ni(iPr-amd)* + HiPr-amd*", "note": "Its top isn't a converged saddle, but is held where a learned potential's was.", "rev-vdW-DF2": [-5.38, 0.0, 13.0, 13.1, 13.1], "r²SCAN+rVV10": [-5.71, 0.0, 13.0, 13.1, 13.1], "optB88-vdW": [-5.19, 0.0, 13.0, 13.0, 12.6], "RPBE": [-3.87, 1.19, -1.0, 1.0, 2.4], "log10_prefactor": 13.1}, {"step": "Ni(iPr-amd)2* → Ni(iPr-amd)2(g)", "rev-vdW-DF2": [1.11, 1.11, 7.9, 9.9, 11.3], "r²SCAN+rVV10": [1.09, 1.09, 8.2, 10.1, 11.4], "optB88-vdW": [1.41, 1.41, 4.7, 7.2, 9.0], "RPBE": [-0.8, 0.0, 13.0, 13.1, 13.1], "log10_prefactor": 19.6}], "Al(CH3)2Cl*": [{"step": "Al(CH3)2Cl* → Al(CH3)Cl* + CH3*", "values": "as above"}, {"step": "Al(CH3)2Cl* → Al(CH3)2* + Cl*", "rev-vdW-DF2": [-0.19, 0.16, 11.1, 11.4, 11.6], "r²SCAN+rVV10": [-0.22, 0.19, 10.8, 11.1, 11.4], "optB88-vdW": [-0.14, 0.17, 11.1, 11.4, 11.6], "RPBE": [-0.27, 0.14, 11.4, 11.6, 11.8], "bonds_at_the_saddle": "Al–Cl 3.12 Å", "log10_prefactor": 12.8}, {"step": "Al(CH3)2Cl* → Al(CH3)2Cl(g)", "rev-vdW-DF2": [1.97, 1.97, -2.6, 0.9, 3.4], "r²SCAN+rVV10": [2.16, 2.16, -4.6, -0.7, 2.0], "optB88-vdW": [2.01, 2.01, -3.0, 0.6, 3.1], "RPBE": [1.07, 1.07, 7.0, 8.8, 10.1], "log10_prefactor": 18.2}], "H2*": [{"step": "H2* → H2(g)", "values": "as above"}, {"step": "H2* → 2 H*", "values": "as above"}], "iPr-amd*": [{"step": "iPr-amd* → CH3CH(CH3)NCCH3* + CH3CH(CH3)N*", "rev-vdW-DF2": [-0.56, 0.2, 11.0, 11.3, 11.4], "r²SCAN+rVV10": [-0.46, 0.21, 10.9, 11.1, 11.3], "optB88-vdW": [-0.68, 0.13, 11.8, 11.9, 11.9], "RPBE": [-0.54, 0.48, 8.1, 8.8, 9.3], "bonds_at_the_saddle": "C–N 1.92 Å", "log10_prefactor": 13.0}, {"step": "iPr-amd* → CH3CH(CH3)NC(CH3)NC(CH3)CH3* + H*", "rev-vdW-DF2": [-0.14, 0.63, 6.8, 7.6, 8.2], "r²SCAN+rVV10": [-0.12, 0.64, 6.7, 7.6, 8.2], "optB88-vdW": [-0.2, 0.63, 6.8, 7.7, 8.2], "RPBE": [0.02, 1.07, 2.1, 3.8, 4.9], "bonds_at_the_saddle": "C–H 1.61 Å", "log10_prefactor": 13.2}], "CH3*": [{"step": "CH3* → CH2* + H*", "rev-vdW-DF2": [-0.2, 1.3, -0.3, 1.8, 3.4], "r²SCAN+rVV10": [-0.18, 1.35, -0.9, 1.4, 2.9], "optB88-vdW": [-0.26, 1.34, -0.7, 1.5, 3.0], "RPBE": [-0.08, 1.41, -1.5, 0.8, 2.5], "bonds_at_the_saddle": "C–H 1.59 Å", "log10_prefactor": 13.2}, {"step": "CH3* → CH3(g)", "rev-vdW-DF2": [2.71, 2.71, -12.1, -7.3, -4.0], "r²SCAN+rVV10": [2.61, 2.61, -11.1, -6.5, -3.3], "optB88-vdW": [2.72, 2.72, -12.2, -7.4, -4.1], "RPBE": [2.31, 2.31, -7.9, -3.9, -1.0], "log10_prefactor": 16.5}]}, "the_precursor_alone": {"about": "One dose and purge of the precursor on the clean face at 400 °C, in rev-vdW-DF2's simulation.", "gases_given_off_less_taken_up_per_nm2": {"H2(g)": 5.5, "Ni(iPr-amd)2(g)": -0.6, "CH3CH(CH3)NC(CH3)NC(CH3)CH3(g)": 0.035}, "left_on_each_nm2": {"CH2C(CH2)N*": 2.1, "C2*": 1.1, "Ni*": 0.97, "Al*": 0.31, "N*": 0.26, "CHCHCH*": 0.24}, "one_of_its_routes": "Ni(iPr-amd)2(g) → Ni* + 4 CH2C(CH2)N* + 9 H2(g) + 2 C2*", "steps": [{"step": "Ni(iPr-amd)2(g) → Ni(iPr-amd)2*", "values": "as above"}, {"step": "Ni(iPr-amd)2* → Ni(CH3CH(CH3)NC(CH3)NC(CH3)CH3)(iPr-amd)* + H*", "values": "as above"}, {"step": "Ni(CH3CH(CH3)NC(CH3)NC(CH3)CH3)(iPr-amd)* → Ni(iPr-amd)* + CH3CH(CH3)NC(CH3)NC(CH3)CH3*", "values": "as above"}, {"step": "Ni(iPr-amd)* → Ni* + iPr-amd*", "note": "Its lowest proposed path had no saddle. Any further barrier is the height of a pose on that path over the lowest one.", "rev-vdW-DF2": [-0.3, 0.74, 5.9, 7.3, 8.4], "r²SCAN+rVV10": [-0.14, 0.85, 4.8, 6.4, 7.6], "optB88-vdW": [-0.35, 0.72, 6.1, 7.5, 8.5], "RPBE": [-0.85, 0.72, 6.2, 7.6, 8.5], "log10_prefactor": 13.9}, {"step": "iPr-amd* → CH3CH(CH3)NCCH3* + CH3CH(CH3)N*", "times": "2", "values": "as above"}, {"step": "CH3CH(CH3)NCCH3* → CH3C(CH3)NCCH3* + H*", "times": "2", "rev-vdW-DF2": [0.33, 0.88, 4.5, 5.9, 6.9], "r²SCAN+rVV10": [0.41, 0.91, 4.1, 5.6, 6.7], "optB88-vdW": [0.31, 0.91, 4.2, 5.7, 6.7], "RPBE": [0.48, 0.97, 3.6, 5.1, 6.3], "bonds_at_the_saddle": "C–H 1.59 Å", "log10_prefactor": 13.7}, {"step": "CH3C(CH3)NCCH3* → CH3C(CH3)N* + CH3C*", "times": "2", "rev-vdW-DF2": [-0.93, 0.77, 6.6, 8.0, 9.0], "r²SCAN+rVV10": [-1.08, 0.55, 9.0, 10.0, 10.7], "optB88-vdW": [-0.99, 0.72, 7.1, 8.4, 9.4], "RPBE": [-1.37, 0.62, 8.2, 9.3, 10.1], "bonds_at_the_saddle": "C–N 1.84 Å", "log10_prefactor": 14.8}, {"step": "CH3CH(CH3)N* → CH3C(CH3)N* + H*", "times": "2", "rev-vdW-DF2": [-0.41, 0.17, 12.0, 12.1, 12.2], "r²SCAN+rVV10": [-0.47, 0.13, 12.5, 12.5, 12.5], "optB88-vdW": [-0.42, 0.2, 11.7, 11.9, 12.0], "RPBE": [-0.45, 0.31, 10.5, 10.9, 11.2], "bonds_at_the_saddle": "C–H 1.54 Å", "log10_prefactor": 13.6}, {"step": "CH3C(CH3)N* → CH3C(CH2)N* + H*", "times": "4", "rev-vdW-DF2": [-0.44, 0.91, 3.7, 5.1, 6.1], "r²SCAN+rVV10": [-0.51, 1.0, 2.8, 4.3, 5.4], "optB88-vdW": [-0.49, 0.89, 3.9, 5.2, 6.2], "RPBE": [-0.14, 1.12, 1.5, 3.2, 4.5], "bonds_at_the_saddle": "C–H 1.70 Å", "log10_prefactor": 13.1}, {"step": "CH3C(CH2)N* → CH2C(CH2)N* + H*", "times": "4", "rev-vdW-DF2": [-0.96, 0.88, 4.8, 6.1, 7.1], "r²SCAN+rVV10": [-1.03, 1.01, 3.4, 5.0, 6.1], "optB88-vdW": [-1.01, 0.84, 5.1, 6.4, 7.4], "RPBE": [-0.79, 0.97, 3.8, 5.3, 6.4], "bonds_at_the_saddle": "C–H 1.81 Å", "log10_prefactor": 13.9}, {"step": "CH3C* → CH2C* + H*", "times": "2", "rev-vdW-DF2": [0.03, 1.3, -0.2, 2.0, 3.5], "r²SCAN+rVV10": [-0.07, 1.39, -1.1, 1.3, 2.9], "optB88-vdW": [0.02, 1.29, 0.0, 2.1, 3.6], "RPBE": [0.3, 1.48, -2.1, 0.4, 2.2], "bonds_at_the_saddle": "C–H 1.51 Å", "log10_prefactor": 13.4}, {"step": "CH2C* → CHC* + H*", "times": "2", "rev-vdW-DF2": [-0.05, 0.9, 4.8, 6.2, 7.3], "r²SCAN+rVV10": [0.01, 0.95, 4.3, 5.8, 6.9], "optB88-vdW": [-0.11, 0.88, 5.0, 6.4, 7.4], "RPBE": [0.05, 1.01, 3.6, 5.3, 6.4], "bonds_at_the_saddle": "C–H 1.84 Å", "log10_prefactor": 14.1}, {"step": "CHC* → C2* + H*", "times": "2", "rev-vdW-DF2": [0.21, 1.21, 1.5, 3.5, 5.0], "r²SCAN+rVV10": [0.24, 1.19, 1.7, 3.8, 5.2], "optB88-vdW": [0.12, 1.17, 1.9, 3.9, 5.3], "RPBE": [0.28, 1.26, 0.9, 3.1, 4.6], "bonds_at_the_saddle": "C–H 1.85 Å", "log10_prefactor": 14.2}, {"step": "CH3CH(CH3)NC(CH3)NC(CH3)CH3* + H* → iPr-amd*", "rev-vdW-DF2": [0.14, 0.77, 3.9, 5.3, 6.3], "r²SCAN+rVV10": [0.12, 0.76, 4.1, 5.4, 6.4], "optB88-vdW": [0.2, 0.83, 3.3, 4.8, 5.8], "RPBE": [-0.02, 1.05, 1.0, 2.9, 4.2], "bonds_at_the_saddle": "C–H 1.61 Å", "log10_prefactor": 12.1}, {"step": "2 H* → H2*", "times": "9", "values": "as above"}, {"step": "H2* → H2(g)", "times": "9", "values": "as above"}]}, "by_thermodynamics": {"about": "Each reactant's most favourable overall reaction by itself or with the film, whatever its rate, among the calculated solids and this network's gases, by rev-vdW-DF2's free energy at 300 °C.", "Ni(iPr-amd)2": {"reaction": "23/2 NiAl(s) + Ni(iPr-amd)2(g) → 5/2 Ni5Al3(s) + 4 AlN(s) + 15/2 C(s) + 17/2 CH4(g)", "electronic energy, and free energy at 200, 300 and 400 °C with each gas at 1 bar, in eV": {"rev-vdW-DF2": [-12.91, -17.78, -18.63, -19.46], "r²SCAN+rVV10": [-13.22, -18.09, -18.94, -19.77], "optB88-vdW": [-13.97, -18.84, -19.69, -20.52], "RPBE": [-11.65, -16.52, -17.37, -18.2]}, "agreement": "The functionals agree on the sign at 300 °C, where they differ by up to 2.32 eV, or 12% of its mean size."}, "Al(CH3)2Cl": {"reaction": "4/3 NiAl(s) + Al(CH3)2Cl(g) → 2/3 Ni2Al3(s) + 1/3 AlCl3(s) + 1/2 C(s) + 3/2 CH4(g)", "electronic energy, and free energy at 200, 300 and 400 °C with each gas at 1 bar, in eV": {"rev-vdW-DF2": [-1.4, -1.21, -1.17, -1.13], "r²SCAN+rVV10": [-1.47, -1.28, -1.24, -1.2], "optB88-vdW": [-1.41, -1.22, -1.18, -1.15], "RPBE": [-0.9, -0.7, -0.67, -0.63]}, "agreement": "The functionals agree on the sign at 300 °C, where they differ by up to 0.57 eV, or 54% of its mean size."}, "H2": "none"}, "decomposition_in_the_gas": {"method": "Single points in Gaussian bases in our DFT code, on PBE0-D3(BJ) structures, for the single steps that a search with the learned potential OrbMol-v2 found likeliest. Saddles have transition-state theory's rates, and bonds that break without one a ceiling, from rejoining at every collision. The rates are for 10 Pa of the vapour in 100 Pa of N2, and are forward ones alone, so less is lost where the products rejoin. Surfaces, chains and routes of several steps aren't counted, and can be far faster. Against 5 measured rates of silanes' and aluminium alkyls' eliminations at high pressure, the rates were off by a mean factor of 18.1 in ωB97M-V, 19.8 in PBE0-D3(BJ) and 86.0 in r²SCAN-D4. As free-energy barriers, in ωB97M-V, 8 differences between them of over 0.2 eV (0.68 on average) were 29% off, and 100% had the right sign. So ωB97M-V missed our pass mark (tenfold, with differences under 50% off and 85% right in sign). No transition metal's rate was checked, nor the slowing at low pressure. These rates aren't in the simulation.", "Ni(iPr-amd)2": {"no_result": "It isn't given here."}, "Al(CH3)2Cl": {"fastest_at_400_°C": "Al(CH3)2Cl → Al(CH3)Cl + CH3", "doubts": ["Some of these results are doubtful; see the notes after them."], "log10 of a ceiling on the calculated channels' forward rate per second at 200, 300 and 400 °C": {"ωB97M-V": [-21.8, -14.8, -9.9], "PBE0-D3(BJ)": [-19.4, -12.7, -8.2], "r²SCAN-D4": [-18.0, -11.5, -7.2], "ωB97M(2)": [-21.3, -14.4, -9.6], "CCSD(T)": [-20.6, -13.8, -9.1]}, "notes_on_the_results": {"doubts": ["The splitting of Al2(CH3)4Cl2 isn't counted as decomposition. In ωB97M-V, 0.942% of the formula units in 10 Pa are single Al(CH3)2Cl at 100 °C, and 100% at 400 °C. The total lacks their reactions with each other, and the oligomers' own channels."]}}, "H2": {"fastest_at_400_°C": "H2 → 2 H", "log10 of a ceiling on the calculated channels' forward rate per second at 200, 300 and 400 °C": {"ωB97M-V": [-39.8, -31.6, -25.8], "PBE0-D3(BJ)": [-38.0, -30.1, -24.5], "r²SCAN-D4": [-39.4, -31.3, -25.6], "ωB97M(2)": [-39.8, -31.6, -25.8], "CCSD(T)": [-40.2, -31.9, -26.1]}}}}, "simulated_growth": {"about": "Simulated every 25 °C. Growth is the metal's atoms a nm² in the last cycle, and counts from 0.15. It's unlimited, as in chemical vapour deposition, if it's over 30 or if a dose of the precursor by itself still deposits over a quarter as much after 200 to 1,900 s of it, on the shared steps, which lack any traps or routes that this cycle's add. That deposit may then still be changing, by tenfold or more. What one reactant deposits otherwise is named at about that share, and etching is a net loss of the metal. Such rates assume an endless supply of gas. Self-limited growth needn't be saturated, since the cycle may clear the residues that stop a reactant by itself. A window is where growth is self-limited, the metal's share of the deposit is within 9 at.% of the film's, the precursor doesn't go on depositing with its residues, and no foreign solid is named. One is named only if it's favoured at the end of every dose (in unlimited growth, of the precursor's), among the elements and the incomplete set of compounds, nearly all binary, that were calculated. The face also has to hold over one atom a nm² of each of its foreign elements, even if only in whole ligands, so a solid may be favoured within a window too. Of several, the one that gains most for each of its atoms is named, though another may be more stable. Where the cycles swing, and no solid passes that test in all of them, one that passes it in over half of them is named. All four functionals put every checked deposition from a halide, a carbonyl or RuO4 too far uphill, by about half of its enthalpy's mean size, so a lack of growth, or etching, may be false even where they agree.", "doubt": "The precursor's carbon has no sink in the model's main runs, so any that stays shuts the face, and limits the growth by assumption. A lack of deposition by the precursor alone, or a window's upper end, is therefore no sign that it's stable. In the other limit, if its carbon can also become graphite with no barrier, which may be too easy, the precursor alone still stops up to 650 °C in rev-vdW-DF2. Other residues, or fragments that don't reach bare C, can still shut the face, so that is no sign of stability either. In rev-vdW-DF2 the equations couldn't be integrated at some temperatures up to 400 °C, which count as giving no growth.", "rev-vdW-DF2": {"outcomes": {"50 to 100 °C": "no growth of NiAl, with solid AlN favoured", "125 to 275 °C": "no growth of NiAl, with solid C favoured", "300 °C": "no growth of NiAl, with solid C favoured; the co-reactant by itself, from the clean face, goes on depositing its own metal", "325 to 350 °C": "no growth of NiAl, with solid AlN favoured; the co-reactant by itself, from the clean face, goes on depositing its own metal", "375 °C": "the equations couldn't be integrated", "400 °C": "the cycles deposit an excess of the co-reactant's metal, with solid AlN favoured; the co-reactant by itself, from the clean face, goes on depositing its own metal", "425 to 525 °C": "the cycles deposit an excess of the co-reactant's metal, with solid C favoured; the co-reactant by itself, from the clean face, goes on depositing its own metal", "550 °C": "no growth of NiAl, with solid C favoured; the co-reactant by itself, from the clean face, goes on depositing its own metal", "575 to 650 °C": "no growth of NiAl, with solid C favoured"}, "°C": [100, 150, 200, 250, 300, 350, 400], "Ni in a cycle": [0, 0, 0, 0, 0, 0, 0], "Al in a cycle": [0, 0, 0, 0.025, 0, 0.71, 20], "Ni from the precursor alone, with no sink for its carbon": [0, 0, 0, 0, 0, 0, 0], "Ni from the precursor alone, if its residues can form solids, and its carbon graphite, with no barrier": [0, 0, 0, 0, 0, 0, 0], "atoms from Al(CH3)2Cl alone, in one dose after a long exposure of the clean face": [0, 0, 0, 0, 0.43, 3.4, 31], "still_changing_in_the_last_cycle": "250 °C", "C left in broken ligands by its first dose": [14, 12, 12, 11, 9.6, 9.5, 9.4], "at_350_°C_where_the_cycles_give_no_growth": {"left_on_each_nm2": {"Al*": 11, "Al(CH3)*": 3.6, "C*": 2.7, "CH2C(CH2)N*": 2.3}}}, "r²SCAN+rVV10": {"outcomes": {"50 to 100 °C": "no growth of NiAl, with solid AlN favoured", "125 °C": "no growth of NiAl, with solid C favoured", "150 °C": "no growth of NiAl, with solid AlN favoured", "175 to 200 °C": "no growth of NiAl, with solid C favoured", "225 to 250 °C": "no growth of NiAl, with solid AlN favoured", "275 °C": "no growth of NiAl, with solid AlN favoured; the co-reactant by itself, from the clean face, goes on depositing its own metal", "300 to 475 °C": "the cycles deposit an excess of the co-reactant's metal, with solid AlN favoured; the co-reactant by itself, from the clean face, goes on depositing its own metal", "500 °C": "the cycles deposit an excess of the co-reactant's metal, with solid C favoured; the co-reactant by itself, from the clean face, goes on depositing its own metal", "525 to 550 °C": "the cycles deposit an excess of the co-reactant's metal, with solid Al4C3 favoured; the co-reactant by itself, from the clean face, goes on depositing its own metal", "575 °C": "the cycles deposit an excess of the co-reactant's metal, with solid AlN favoured; the co-reactant by itself, from the clean face, goes on depositing its own metal", "600 to 650 °C": "the cycles deposit an excess of the co-reactant's metal, with solid Al4C3 favoured; the co-reactant by itself, from the clean face, goes on depositing its own metal"}, "°C": [100, 150, 200, 250, 300, 350, 400], "Ni in a cycle": [0.0067, 0, 0, 0, 0, 0, 0.013], "Al in a cycle": [0, 0, 0.011, 0.022, 1.7, 21, 330], "Ni from the precursor alone, with no sink for its carbon": [0, 0, 0, 0, 0, 0, 0], "Ni from the precursor alone, if its residues can form solids, and its carbon graphite, with no barrier": [0, 0, 0, 0, 0, 0, 0], "atoms from Al(CH3)2Cl alone, in one dose after a long exposure of the clean face": [0, 0, 0, 0.078, 12, 90, 450], "still_changing_in_the_last_cycle": "100, 200 and 250 °C", "C left in broken ligands by its first dose": [14, 13, 12, 11, 10, 9.8, 9.6], "at_275_°C_where_the_cycles_give_no_growth": {"left_on_each_nm2": {"Al*": 9.1, "Al(CH3)*": 5.6, "CH2C(CH2)N*": 2.6, "CH2*": 2.4}, "most_limiting_step": "Al(CH3)3* → Al(CH3)3(g), in the dose and purge of Al(CH3)2Cl. Its barrier on the bare face is 1.74 eV. Made ten times faster both ways, it raises the growth a few cycles later from 0.00026 to 0.0033, the most of 28 tried that pile up no residue. Over the last 20 of 200 more cycles the mean growth is 0.0033 with that haste, and 0.00026 without."}}, "optB88-vdW": {"outcomes": {"50 to 125 °C": "no growth of NiAl, with solid AlN favoured", "150 to 275 °C": "no growth of NiAl, with solid C favoured", "300 to 350 °C": "no growth of NiAl, with solid C favoured; the co-reactant by itself, from the clean face, goes on depositing its own metal", "375 °C": "no growth of NiAl, with solid AlN favoured; the co-reactant by itself, from the clean face, goes on depositing its own metal", "400 to 425 °C": "the cycles deposit an excess of the co-reactant's metal, with solid AlN favoured; the co-reactant by itself, from the clean face, goes on depositing its own metal", "450 to 475 °C": "the cycles deposit an excess of the co-reactant's metal, with solid C favoured; the co-reactant by itself, from the clean face, goes on depositing its own metal", "500 to 575 °C": "no growth of NiAl, with solid C favoured; the co-reactant by itself, from the clean face, goes on depositing its own metal", "600 to 650 °C": "no growth of NiAl, with solid C favoured"}, "°C": [100, 150, 200, 250, 300, 350, 400], "Ni in a cycle": [0.01, 0, 0, 0, 0, 0, 0], "Al in a cycle": [0.0098, 0, 0, 0, 0, 0, 3.0], "Ni from the precursor alone, with no sink for its carbon": [0, 0, 0, 0, 0, 0, 0], "Ni from the precursor alone, if its residues can form solids, and its carbon graphite, with no barrier": [0, 0, 0, 0, 0, 0, 0], "atoms from Al(CH3)2Cl alone, in one dose after a long exposure of the clean face": [0, 0, 0, 0, 0.48, 3.9, 21], "still_changing_in_the_last_cycle": "100, 250 and 450 to 475 °C", "where_the_layer_swings_from_cycle_to_cycle_so_that_the_last_ones'_mean_is_given": "600 °C", "C left in broken ligands by its first dose": [14, 13, 12, 12, 10, 9.7, 9.5], "at_375_°C_where_the_cycles_give_no_growth": {"left_on_each_nm2": {"Al*": 7.9, "C*": 3.3, "CH2C(CH2)N*": 2.4, "Al(CH3)*": 2.3}, "most_limiting_step": "CH3* → CH2* + H*, in the dose and purge of Al(CH3)2Cl. Its barrier on the bare face is 1.34 eV. Made ten times faster both ways, it raises the growth a few cycles later from 4.9e-09 to 0.00045, the most of 51 tried that pile up no residue. Over the last 20 of 200 more cycles the mean growth is 0.00046 with that haste, and 3.7e-09 without."}}, "RPBE": {"outcomes": {"50 to 125 °C": "no growth of NiAl", "150 to 250 °C": "no growth of NiAl, with solid C favoured", "275 to 325 °C": "no growth of NiAl, with solid C favoured; the co-reactant by itself, from the clean face, goes on depositing its own metal", "350 to 650 °C": "the cycles deposit an excess of the co-reactant's metal, with solid C favoured; the co-reactant by itself, from the clean face, goes on depositing its own metal"}, "°C": [100, 150, 200, 250, 300, 350, 400], "Ni in a cycle": [0, 0, 0, 0, 0, 0, 0], "Al in a cycle": [0, 0, 0, 0, 0, 5.2, 60], "Ni from the precursor alone, with no sink for its carbon": [0, 0, 0, 0, 0, 0, 0], "Ni from the precursor alone, if its residues can form solids, and its carbon graphite, with no barrier": [0, 0, 0, 0, 0, 0, 0], "atoms from Al(CH3)2Cl alone, in one dose after a long exposure of the clean face": [0.012, 0, 0.025, 0.064, 3.7, 29, 120], "C left in broken ligands by its first dose": [0, 0, 0, 0, 0, 0, 0], "at_325_°C_where_the_cycles_give_no_growth": {"left_on_each_nm2": {"Al*": 9.6, "CH2*": 5.9, "Al(CH3)*": 1.7, "C*": 1.5}}}, "rev-vdW-DF2, if every adsorbate crowds every other": {"50 to 650 °C": "no growth of NiAl, with solid C favoured"}, "rev-vdW-DF2, if a metal atom can join or leave the film with one halogen, as at a kink": {"50 to 100 °C": "no growth of NiAl, with solid AlN favoured", "125 to 275 °C": "no growth of NiAl, with solid C favoured", "300 °C": "no growth of NiAl, with solid C favoured; the co-reactant by itself, from the clean face, goes on depositing its own metal", "325 to 350 °C": "no growth of NiAl, with solid AlN favoured; the co-reactant by itself, from the clean face, goes on depositing its own metal", "375 °C": "the equations couldn't be integrated", "400 °C": "the cycles deposit an excess of the co-reactant's metal, with solid AlN favoured; the co-reactant by itself, from the clean face, goes on depositing its own metal", "425 to 525 °C": "the cycles deposit an excess of the co-reactant's metal, with solid C favoured; the co-reactant by itself, from the clean face, goes on depositing its own metal", "550 °C": "no growth of NiAl, with solid C favoured; the co-reactant by itself, from the clean face, goes on depositing its own metal", "575 to 650 °C": "no growth of NiAl, with solid C favoured"}}, "one_simulated_cycle": {"about": "Cycle 100 of rev-vdW-DF2's simulation at 400 °C, on each nm². Only the largest amounts are given.", "doses": [{"dose": "Ni(iPr-amd)2", "gases_given_off_less_taken_up": {"H2(g)": 0.0073}, "left_after_its_purge": {"Al*": 10, "C*": 3.9, "Al(CH3)*": 2.8, "CH2C(CH2)N*": 2.1, "N*": 0.23}, "change_in_solids": {"Al(s)": 0.043}}, {"dose": "Al(CH3)2Cl", "gases_given_off_less_taken_up": {"Al(CH3)2Cl(g)": -1400, "Al(CH3)Cl2(g)": 710, "Al(CH3)3(g)": 690, "CH3(g)": 73, "AlCl(g)": 7.7, "AlH(CH3)2(g)": 0.21, "C2H2(g)": 0.013}, "left_after_its_purge": {"Al*": 11, "Al(CH3)*": 5.8, "C*": 4.0, "CH2C(CH2)N*": 2.1, "N*": 0.23}, "change_in_solids": {"Al(s)": 17}}, {"dose": "H2", "gases_given_off_less_taken_up": {"CH4(g)": 0.86, "Al(CH3)3(g)": 0.64, "H2(g)": -0.49, "AlH(CH3)2(g)": 0.048, "CH3(g)": 0.034, "C2H4(g)": 0.016, "C2H2(g)": 0.012}, "left_after_its_purge": {"Al*": 11, "C*": 3.9, "Al(CH3)*": 2.9, "CH2C(CH2)N*": 2.1, "N*": 0.23}, "change_in_solids": {"Al(s)": 2.2}}]}, "simulated_window_up_to_400_°C": {"rev-vdW-DF2": "none", "r²SCAN+rVV10": "none", "optB88-vdW": "none", "RPBE": "none", "agreement": "No functional has one.", "rev-vdW-DF2, if every adsorbate crowds every other": "none", "rev-vdW-DF2, if the steps whose tops weren't found have no barrier": "none", "rev-vdW-DF2, if a metal atom can join or leave the film with one halogen, as at a kink": "none"}}